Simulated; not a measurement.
{"formula": "KHgI3", "space_group": "Pna2_1", "property": "band gap under pressure", "method": {"name": "r²SCAN+rVV10, from cells of slightly less and more volume with the shape and atoms relaxed, at 0 K", "program": "dft", "known_error": "In our tests of r²SCAN on nine mostly stiff crystals without moments, the gap's dE/d ln V was on average 1.0 eV from the measured one and its dE/dP 7 meV per GPa, though a soft crystal's error per GPa can be many times that."}, "notes": ["The slopes leave out spin–orbit coupling, which can change them.", "The remaining notes are on the crystal's structure and ground state.", "The gap of a halide in r²SCAN+rVV10 is typically 25 to 35% too narrow, by our tests.", "With spin–orbit coupling a gap in r²SCAN+rVV10 is usually too narrow, so it needn't be nearer the real one than the gap without."], "caution": "Some of these results are doubtful; see the notes after them.", "structure": {"cell": {"a": 8.439, "b": 8.252, "c": 11.653}, "sites": [["K", "4a", 0.1147, 0.0806, 0], ["Hg", "4a", 0.3262, 0.1412, 0.3404], ["I", "4a", -0.0558, 0.6861, 1.0063], ["I", "4a", 0.308, 0.3452, 0.8007], ["I", "4a", 0.2757, 0.3804, 0.1791]], "relaxed_in": "r²SCAN+rVV10", "starting_structure": "a calculated one from the Materials Project"}, "values": {"gap_slope_with_pressure_meV_per_GPa": -1.6, "gap_slope_with_log_volume_eV": 0.02, "least_direct_gap_slope_with_log_volume_eV": 0.02, "hydrostatic_bulk_modulus_GPa": 12.0}, "ground_state": {"method": "r²SCAN+rVV10", "program": "dft", "energy_above_hull_meV_per_atom": 1, "band_gap_eV": 2.29, "band_gap_with_spin_orbit_eV": 2.04, "magnetic_order": "none"}, "notes_on_the_results": {"notes": ["With 2% less and more volume (steps of 0.02 in ln V), and the shape and atoms relaxed, the pressure changes by +0.26 and −0.22 GPa, which is a bulk modulus of 12.0 GPa. Each 1% of volume changes a by 0.30%, b by 0.40% and c by 0.30%.", "The r²SCAN+rVV10 gap changes by 0 meV when squeezed and by +1 meV when stretched, so dE/d ln V is 0.02 eV and dE/dP is −1.6 meV per GPa.", "The gap stays direct, so the least direct gap has nearly the same slope.", "Its elastic constants didn't settle whether the structure is mechanically stable, and these results are for it with its symmetry kept.", "A slope of under 1 eV in the volume is within the method's error, so even its sign is unsure.", "The remaining notes are on the crystal's structure and ground state.", "The crystal's relaxation moved far from the starting structure.", "The ground state's band edges weren't searched for again with spin–orbit coupling, so its gap with that may be too wide."]}, "run_times": {"this_property": ["r²SCAN+rVV10 relaxation in a fixed cell, 6 runs (20 atoms, 72 k-points): from 58 s (1 step) to 2.9 min (7 steps) on 16 vCPUs, summing to 9.5 min.", "r²SCAN+rVV10 single point with band energies, 3 runs (20 atoms, 18 k-points, bands at 19 k-points): 24 to 36 s each on 16 vCPUs (Intel Xeon), summing to 88 s.", "Together these used 2.9 vCPU-hours."]}}